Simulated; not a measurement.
{"formula": "BiMnO4", "space_group": "Cmcm", "property": "Bader charges", "method": {"name": "r²SCAN+U (U = 1.7 eV on Mn), with Bader's analysis of the density", "program": "our DFT code", "known_error": "In our tests on over 100 crystals, our DFT code's and VASP's mean charges of an element differed by 0.01 e in the median, and by about 0.3 e at most, in perchlorates, where our DFT code's match a calculation with all the electrons."}, "notes": ["Sites are numbered by element in the order of the structure's list, and are given only where an element's atoms differ by 0.05 e or more.", "A Bader charge is not an oxidation state: in a salt it's usually smaller, and in an alloy it also counts how the atoms share the space.", "Our own script averages the atoms' charges, and gives any maximum of the density on a bond between two like atoms of a non-metal or metalloid to those atoms.", "The values leave out spin–orbit coupling.", "The remaining notes are on the crystal's structure and ground state.", "In our tests on oxides, the gap in r²SCAN with a U missed measured ones by 0.5 eV on average, and was about as often too wide as too narrow.", "With spin–orbit coupling a gap in r²SCAN+U is usually too narrow, so it needn't be nearer the real one than the gap without.", "r²SCAN+U can choose the wrong magnetic order, or give one to a crystal that really has none."], "caution": "The crystal's structure or ground state is in some doubt; see the notes after the results.", "structure": {"cell": {"a": 7.206, "b": 6.623, "c": 7.297}, "sites": [["Bi", "4c", 0, 0.1078, 0.25], ["Mn", "4c", 0, 0.6433, 0.25], ["O", "8f", 0, 0.1823, 0.5758], ["O", "8g", 0.1885, 0.4975, 0.25]], "relaxed_in": "r²SCAN+U (U = 1.7 eV on Mn)", "starting_structure": "a calculated one from the Open Quantum Materials Database"}, "values": {"mean_charges_e": {"Bi": 2.11, "Mn": 1.98, "O": -1.02}, "charges_of_unlike_sites_e": {"O1": -1.05, "O2": -0.99}, "mean_basin_volumes_Å3": {"Bi": 17.6, "Mn": 7.9, "O": 15.4}}, "ground_state": {"method": "r²SCAN+U", "program": "our DFT code", "energy_above_hull_meV_per_atom": 186, "magnetic_order": "antiferromagnetic"}, "notes_on_the_results": {"notes": ["The remaining notes are on the crystal's structure and ground state.", "Another structure of this formula, one built by analogy with a form of BiVO₄, in space group I4_1/amd, lies 13 meV per atom below the crystal."]}, "run_times": {"this_property": ["Our DFT code, r²SCAN+U single point with Bader charges (12 atoms, 216 k-points, spin-polarised): 42 s on 4 vCPUs (AMD EPYC)."]}}